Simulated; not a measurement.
{"formula": "CaAu10In", "space_group": "Pmmm", "property": "optical response and colour of a metal", "method": {"name": "r²SCAN", "program": "dft", "known_error": "In our tests on 21 metals, its reflectance near 633 nm missed the measured one by 4 percentage points in the median, but by 19 to 28 in copper, TiN and AuAl₂, and in an earlier test by 38 in VN."}, "notes": ["The spectrum is that of independent particles, without local fields or spin–orbit coupling. The free electrons' damping isn't calculated, but taken as 0.1 eV. The transitions between bands are smeared by 0.1 eV, and their lifetimes, which would smooth peaks and dips, are left out.", "A reflectance is a flat surface's at normal incidence, and the colour is that of its mirror reflection in daylight. They and ε are means over polarisations. The film is free-standing and has that mean ε, and the sunlight is AM1.5G. The sphere is far smaller than the wavelength, and a value for a range is a mean over photon energy.", "r²SCAN puts the filled d bands of Au too high, so any transitions from them begin too low, in a true metal by some tenths of an eV.", "The lowest plasmon is taken as the first energy at which ε₁ rises through zero with an ε₂ under 2, or under 5 if that zero is sharp."], "structure": {"cell": {"a": 4.658, "b": 5.61, "c": 9.476}, "sites": [["Ca", "1a", 0, 0, 0], ["Au", "1d", 0.5, 0, 0.5], ["Au", "1f", 0.5, 0.5, 0], ["Au", "2q", 0, 0, 0.3362], ["Au", "2r", 0, 0.5, 0.1805], ["Au", "4v", 0.5, 0.243, 0.2422], ["In", "1g", 0, 0.5, 0.5]], "relaxed_in": "r²SCAN", "starting_structure": "a calculated one from the Alexandria database"}, "values": {"unscreened_plasma_energy_of_free_electrons_eV": 4.74, "least_unscreened_plasma_energy_over_polarisations_eV": 3.88, "polarisation_of_plasmon_and_onset": "along a", "lowest_plasmon_eV": null, "interband_onset_eV": null, "reflectance_percent": {"450 nm": 53, "550 nm": 56, "633 nm": 65, "650 nm": 66}, "permittivity_at_633_nm": {"ε1": -9.1, "ε2": 13}, "interband_ε2": {"0.5 eV": 117, "0.75 eV": 62, "1 eV": 35, "1.25 eV": 21, "1.5 eV": 15, "2 eV": 12, "3 eV": 9.2, "5 eV": 4.9}, "plasmonic_quality_−ε1/ε2_at_633_nm": 0.69, "colour_CIELAB": {"L*": 81, "a*": 4, "b*": 5, "C*": 7}, "sunlight_absorbed_by_an_opaque_piece_percent": 32, "daylight_through_a_10_nm_film_percent": 35, "width_of_hyperbolic_range_eV": 0.0, "absorption_of_a_small_sphere_in_water_um2_per_um3": {"400 to 700 nm": 24, "700 to 1350 nm": 4.8}, "mean_interband_ε2_from_800_to_2500_nm": 43}, "ground_state": {"method": "r²SCAN", "program": "dft", "energy_above_hull_meV_per_atom": 54, "magnetic_order": "none"}, "notes_on_the_results": {"notes": ["The free electrons' plasma energy is 4.74 eV (5.8 along a, 4.3 along b and 3.9 along c). The plasmon is given for light polarised along a, where the crystal conducts best. That polarisation's ε₁ first rises through zero at 6.23 eV, but with an ε₂ of 2.8 that is too damped to count as a plasmon. With such a loss a zero counts only if its width is under a fifth of its energy, and this one's width is 2.99 eV. That polarisation has no plasmon up to 22 eV.", "For light polarised along a, the ε₂ of the transitions between bands is already over 1 at 0.3 eV, the lowest energy that is looked at, so no onset is given.", "At 633 nm, by axis, ε is −11 + 8.5i along a, −10 + 17i along b and −6.5 + 15i along c. Depending on the polarisation, it reflects 71% along a, 65% along b and 59% along c, a contrast of 12 points.", "The absorption of a small sphere of it in water has no strong, clear peak between 0.5 and 5 eV, but rises to 90 μm² per μm³ by 5 eV. The sphere's plasmon needs ε₁ near −3.5 and a small ε₂.", "From 6.23 eV to 6.42 eV, ε₁ is negative for one polarisation and positive for another. But to count as hyperbolic it has to be larger in size than ε₂ in both, and no such range is 0.05 eV wide. Within that stretch it comes nearest at 6.29 eV, where ε is 0.11 + 2.8i along a, −0.13 + 3.4i along b and −0.14 + 3.6i along c."]}, "run_times": {"this_property": ["r²SCAN single point with independent-particle optics (12 atoms, 252 k-points, 126-point k-mesh for the optics, 186 bands, k·p interpolation between the k-points): 4.2 min on 4 vCPUs (Intel Xeon)."]}}